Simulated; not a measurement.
{"material": "amorphous Ge₂As₃Se₅", "defect": "holes trapped by the film itself, singly and as a closed-shell pair", "method": "These results are calculated by density functional theory, in the hybrid HSE06 unless a key names another functional. The film is modelled by 6 periodic cells, with no surface, which were chosen from 10 for a low energy and a wide gap. First a learned NEP potential quenched them from the melt at about 0.5 K/ps under 0.3 GPa, and the learned PET-MAD-S 1.6 annealed those. r²SCAN then aged each by keeping whichever of over 100 local disturbances lowered it, and r²SCAN+rVV10 relaxed it to zero stress. Plain r²SCAN then relaxed its atoms once more. Each site is one cell, with the deepest trap that was found in it at each charge. A pair can lie elsewhere than a single carrier, or switch several bonds, so U needn't be one trap's. A plane-wave PAW code relaxed each charge at fixed volume and spin, first in r²SCAN (500 eV) from distorted starts and from the neighbouring charges' structures, and then in HSE06 (450 eV) from the best of those, at Γ. Spin–orbit coupling and zero-point motion are left out. Charged cells have Kumagai and Oba's correction, and vertical levels that of Gake et al., both in our own code, with the film's dielectric constants from perturbation theory in r²SCAN, at Γ in one to three of its cells.", "known_error": "The cell's size and the search weren't tested for this film. In oxides and nitrides each moved a site's level in HSE06 by about 0.2 eV, which is as large as many of these depths. A pair of carriers is seldom located here, and counts as trapped even where it isn't located.", "check_against_measurements": "Only one quantity was checked in a chalcogenide glass. In As₂Se₃, HSE06's U of a trapped electron or hole averaged −0.39 eV, with a standard deviation of 0.31 over 12 values, against −0.72 for native defects from photoconductivity. That has the right sign, but misses our bar of 0.3 eV, and the measured defects needn't be these.", "definitions": "A level is the Fermi level at which two relaxed charges are equal in energy, whatever barrier lies between them. A vertical level keeps the atoms of its first charge, and has no attraction between electron and hole. Each method's edges are its own highest filled and lowest empty levels of the same cell with nothing added. They can be tail states, and they and the film's own traps can lie on the miscoordinated atoms that a fast quench leaves. U is the level at which a charge gains an electron less that at which it loses one. A carrier counts as spread if under about half of it lies in a sphere of 15 atoms' volume. So small a cell can't hold a shallow, hydrogen-like state. A state with no unpaired electron is spin-restricted. Each method has its own state of each charge, which is the lowest that it found, except that one with a spread carrier has to be 0.7 eV lower to count. Charges that weren't tried can be lower, as the film itself can trap further carriers. A bond is any contact within 0.45 Å of the covalent radii's sum that no third atom bridges at over 80°.", "charges_tried": ["+2", "+1", "0"], "sites": 6, "levels": [{"charges": "+2/+1", "above_valence_edge_in_hse06_ev": {"mean": 0.46, "standard_deviation": 0.17, "sites": 6}, "below_conduction_edge_in_hse06_ev": {"mean": 1.25, "standard_deviation": 0.16, "sites": 6}, "above_valence_edge_by_site_in_hse06_ev": [0.72, 0.58, 0.49, 0.34, 0.36, 0.26], "above_valence_edge_in_r2scan_ev": {"mean": 0.13, "standard_deviation": 0.1, "sites": 6}}, {"charges": "+1/0", "above_valence_edge_in_hse06_ev": {"mean": 0.22, "standard_deviation": 0.11, "sites": 6}, "below_conduction_edge_in_hse06_ev": {"mean": 1.48, "standard_deviation": 0.2, "sites": 6}, "above_valence_edge_by_site_in_hse06_ev": [0.08, 0.13, 0.33, 0.36, 0.16, 0.28], "above_valence_edge_in_r2scan_ev": {"mean": 0.04, "standard_deviation": 0.1, "sites": 6}}, {"charges": "+2/0", "above_valence_edge_in_hse06_ev": {"mean": 0.34, "standard_deviation": 0.06, "sites": 6}, "below_conduction_edge_in_hse06_ev": {"mean": 1.37, "standard_deviation": 0.13, "sites": 6}, "above_valence_edge_by_site_in_hse06_ev": [0.4, 0.36, 0.41, 0.35, 0.26, 0.27], "above_valence_edge_in_r2scan_ev": {"mean": 0.09, "standard_deviation": 0.05, "sites": 6}}], "vertical_levels": [{"from_charge": "+2", "to_charge": "+1", "above_valence_edge_in_hse06_ev": {"mean": 0.93, "standard_deviation": 0.18, "sites": 3}, "below_conduction_edge_in_hse06_ev": {"mean": 0.73, "standard_deviation": 0.32, "sites": 3}, "above_valence_edge_by_site_in_hse06_ev": [null, null, 1.05, null, 1.01, 0.73], "notes_on_hse06": ["At 3 of the 6 sites there is no value, as a carrier lay away from the defect, the orbital nearest the gap wasn't the defect's, the changed state wasn't found on it, or a calculation failed. The mean leaves such sites out."]}, {"from_charge": "+1", "to_charge": "+2", "above_valence_edge_in_hse06_ev": {"mean": -0.18, "standard_deviation": 0.16, "sites": 5}, "below_conduction_edge_in_hse06_ev": {"mean": 1.85, "standard_deviation": 0.2, "sites": 5}, "above_valence_edge_by_site_in_hse06_ev": [null, -0.39, -0.08, -0.01, -0.29, -0.11], "notes_on_hse06": ["At 1 of the 6 sites there is no value, as a carrier lay away from the defect, the orbital nearest the gap wasn't the defect's, the changed state wasn't found on it, or a calculation failed. The mean leaves such sites out.", "At 5 of the 6 sites it lies within the valence band."]}, {"from_charge": "+1", "to_charge": "0", "above_valence_edge_in_hse06_ev": {"mean": 0.76, "standard_deviation": 0.32, "sites": 6}, "below_conduction_edge_in_hse06_ev": {"mean": 0.94, "standard_deviation": 0.38, "sites": 6}, "above_valence_edge_by_site_in_hse06_ev": [0.38, 0.65, 0.91, 1.3, 0.58, 0.75]}], "u_by_charge_in_hse06_ev": {"+1": {"mean": -0.24, "standard_deviation": 0.26, "sites": 6}}, "states_in_hse06": [{"charge": "+2", "sites_by_where_its_carriers_lie": {"paired, and not located": 6}, "sites_where_it_is_the_lowest_of_the_charges_tried_somewhere_in_the_gap": 6, "sites_by_unpaired_electrons": {"0": 6}, "sites_with_a_new_bond_between_anions": {"Se–Se": 1}}, {"charge": "+1", "sites_by_where_its_carriers_lie": {"bound": 6}, "sites_where_it_is_the_lowest_of_the_charges_tried_somewhere_in_the_gap": 2, "sites_by_unpaired_electrons": {"1": 6}, "sites_by_element_with_most_spin": {"Ge": 4, "As": 2}}, {"charge": "0", "sites_where_it_is_the_lowest_of_the_charges_tried_somewhere_in_the_gap": 6, "sites_by_unpaired_electrons": {"0": 6}}], "film": {"cells": 6, "atoms_in_a_cell": {"As": 30, "Ge": 20, "Se": 50}, "atoms_of_all_its_cells_by_number_of_bonds_in_r2scan": {"As": {"3": 176, "4": 4}, "Ge": {"2": 2, "3": 13, "4": 105}, "Se": {"1": 3, "2": 285, "3": 12}}, "density_in_r2scan_rvv10_g_per_cm3": 4.45, "static_dielectric_constant_in_r2scan": 9.79, "electronic_dielectric_constant_in_r2scan": 7.62, "gap_in_hse06_ev": 1.71, "gap_in_r2scan_ev": 1.23}, "run_times": ["a batch of r²SCAN relaxations, 71 runs (100 atoms): 43 to 1,141 s each on 16 vCPUs (AMD EPYC, Intel Xeon).", "a batch of HSE06 relaxations, 42 runs (100 atoms): 131 to 6,316 s each on 16 vCPUs (AMD EPYC, Intel Xeon).", "a batch of HSE06 single points, 6 runs (100 atoms): 133 to 685 s each on 16 vCPUs (AMD EPYC)."]}